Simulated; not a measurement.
{"property": "hyperfine couplings of a paramagnetic defect, as ESR and ENDOR would see them", "host": "crystalline InGaZnO₄, with Ga and Zn ordered in rows", "formula": "InGaZnO4", "defect": "Au on a site of Ga", "symbol": "Au_Ga", "charge": -1, "spin_S": "1/2", "method": "Every coupling is calculated by DFT, and not measured, in the plane-wave PAW program VASP 6.6.1 (a patched build), with the tensors as in Szász, Hornos, Marsman and Gali (Phys. Rev. B 88, 075202). Each is under its method's name: the screened hybrid HSE06; DD-PBE0, an unscreened hybrid with a share of 1/ε∞ = 0.247 of exact exchange (with ε∞ from r²SCAN in our DFT code); the meta-GGA r²SCAN; or the GGA PBEsol. With less exact exchange a trapped carrier tends to spread further. The cell has 168 sites, on r²SCAN's lattice from our DFT code, with one mean-value k-point, a cutoff of 405 eV and the PAW files Au, Ga_d_GW, In_d, O and Zn_GW. The starting structure and the spin came from an earlier search over sites, shapes and spins, in r²SCAN and HSE06 in our DFT code. HSE06 relaxed it at that spin, aiming at forces under 0.05 eV/Å. Each method was then made self-consistent at that one structure and spin, from HSE06's orbitals. To show the one k-point's error, which is probably smaller in the hybrids, PBEsol was also run on a 2×2×2 Monkhorst–Pack mesh. The contact term includes VASP's perturbative term for the core's polarisation at Au and O, which VASP finds with a GGA's potential in every method. It leaves out the frozen core's polarisation at Ga, In and Zn. No quadrupole coupling is given for Au, as the field gradient there depends too much on the PAW file or on spin–orbit coupling. The calculation is scalar-relativistic, with no spin–orbit coupling, and so has no g shift and no orbital term. It has no vibrations either. Nuclear spins, moments and abundances are from EasySpin's table, after Stone (IAEA INDC(NDS)-0658 and 0650). For Zn the quadrupole moment is from Stone's later table (INDC(NDS)-0833).", "lab_check": "For transition-metal guests' own nuclei, the method missed its check against 28 measured couplings: HSE06's median error in a coupling's size was 39%, with 8 within 30%. DD-PBE0's was 39%, r²SCAN's 51% and PBEsol's 48%. Even the 16 d³ and d⁵ ions of V to Fe, which have little orbital moment, were all too small in size in HSE06, by 30 to 57%. The 5 d⁷ and d⁸ ions of Co, Ni and Cu, whose orbital term is left out, were all too large, by 15 to 216%. For nuclei other than transition-metal guests' own, the method passed its check against 73 measured couplings of 45 centres: HSE06's median error in a coupling's size was 7%, with 65 within 30%. DD-PBE0's was 7%, r²SCAN's 10% and PBEsol's 19%. HSE06's median error in 16 measured quadrupole couplings' sizes was 8%, and 58 of 71 centres had the point group of their source's model. Signs weren't checked, and many of the measured values were read from abstracts or from others' tables. Another 8 measured centres have no finished calculation.", "known_error": "In tests in HSE06 on a few centres, the largest coupling of the atom with the most spin changed by up to 7% in a cell twice as large (5 centres, in SiC, AlN, Si₃N₄ and HfO₂), by up to 3% with a higher cutoff and finer grids (9 centres), and by under 1% when relaxed further (10). In the first two of those tests, weaker couplings changed by up to 11% and 6%. All of those were at the Γ point. For five more centres in smaller cells of InGaZnO₄, In₂O₃ and ZnO, three of them at a mean-value point, the higher cutoff and finer grids changed none by over 4%. In narrower gaps the spin reaches further, and the errors are larger: for Se⁺ in Si, in PBEsol, 512 sites on a mesh changed the nearest Si's coupling by about 20%, and a weaker one by over a factor of two. Each PAW file was tested on a few small radicals or free ions, against all-electron X2C in PySCF in the same functional, with the coupling's operator by our own code. Each isotope below has VASP's error in a for the worst test with s-like spin, and for the worst with pure p or d spin, whose a comes from polarisation alone, where there was such a test. Those errors are percentages of the all-electron HSE06 value, and a positive one lies on the side away from zero. With p or d spin, much of r²SCAN's and PBEsol's difference from HSE06 in a is this error in the core's treatment, so b and the atoms' spins compare the functionals more fairly. The field gradients weren't tested in that way. Quadrupole couplings of B, Zn, Ga, Ge and In may be somewhat off. Searching 47 defects again, with three times the random moves, found a state that was over 0.1 eV lower at 5 of their 154 stable charges (3%), all in oxides.", "definitions": "Couplings are for H = S·A·I, with the state's whole spin S, and include the sign of the isotope's magnetic moment. The isotropic part a is the contact term. The axial part b is half of the dipolar principal value of largest size, so an axial tensor has a + 2b along its axis and a − b across it. At g = 2, 28.0 MHz splits a line by 1 mT. Vzz is the electric field gradient's principal value of largest size, and η is |Vxx − Vyy|/|Vzz|. In the methods other than HSE06, b and Vzz are from the principal values whose axes lie nearest to HSE06's. An atom's spin is the net spin, in electrons, of all the space that is nearer to it than to any other atom, so a vacancy's is shared among its neighbours. The parts by angular momentum are those within its PAW sphere, which misses much of a diffuse orbital and can take in some of a neighbour's. Places are in Å from the defect's middle. They and the axes are in the Cartesian frame of the primitive cell below. A small v is a vacancy.", "notes": ["Spin lies in the d shell of Au. Except in high-spin d⁵ and octahedral d³, the missing orbital term can change its couplings by up to a factor of three, or even their sign."], "structure_in_HSE06": {"in_words": "One Au lies on a 5-fold site of Ga, with 5 O at 2.07 to 2.35 Å.", "atoms_as_element_x_y_z_spin": ["Au 0.00 0.00 0.00 0.54", "O 0.02 0.02 2.07 0.08", "O 0.10 0.06 -2.14 0.11", "O -1.87 1.21 -0.34 0.09", "O 0.11 -2.23 -0.35 0.09", "O 1.99 1.16 -0.46 0.06"]}, "spin_on_all_atoms_by_element": {"HSE06": {"Au": 0.54, "Ga": 0.0, "In": 0.0, "O": 0.46, "Zn": 0.0}, "DD-PBE0": {"Au": 0.54, "Ga": 0.0, "In": 0.0, "O": 0.46, "Zn": 0.0}, "r²SCAN": {"Au": 0.49, "Ga": 0.0, "In": 0.0, "O": 0.5, "Zn": 0.0}, "PBEsol": {"Au": 0.46, "Ga": 0.01, "In": 0.0, "O": 0.53, "Zn": 0.01}, "PBEsol on the mesh": {"Au": 0.45, "Ga": 0.01, "In": 0.0, "O": 0.53, "Zn": 0.01}}, "isotopes": {"¹⁹⁷Au": {"I": "3/2", "γ/2π_MHz/T": 0.741, "Q_barn": 0.547, "natural_abundance_percent": 100.0, "tests_on_radicals": {"with pure d spin": {"all_electron_a_in_HSE06_MHz": -179, "VASP's_error_percent": {"HSE06": -9, "PBEsol": 14}}, "with s-like spin": {"all_electron_a_in_HSE06_MHz": 2786, "VASP's_error_percent": {"HSE06": 5, "r²SCAN": 8, "PBEsol": 12}}, "VASP's_error_in_b_in_HSE06_percent": 25}}, "¹⁷O": {"I": "5/2", "γ/2π_MHz/T": -5.774, "Q_barn": -0.0256, "natural_abundance_percent": 0.038, "tests_on_radicals": {"with s-like spin": {"all_electron_a_in_HSE06_MHz": -275, "VASP's_error_percent": {"HSE06": 3, "r²SCAN": 15, "PBEsol": 6}}, "with pure p spin": {"all_electron_a_in_HSE06_MHz": -58.8, "VASP's_error_percent": {"HSE06": 5, "r²SCAN": 69, "PBEsol": 19}}, "VASP's_error_in_b_in_HSE06_percent": 2}}, "⁶⁹Ga": {"I": "3/2", "γ/2π_MHz/T": 10.248, "Q_barn": 0.171, "natural_abundance_percent": 60.108, "tests_on_radicals": {"with s-like spin": {"all_electron_a_in_HSE06_MHz": 1783, "VASP's_error_percent": {"HSE06": -1, "r²SCAN": -3, "PBEsol": 0}}, "with pure p spin": {"all_electron_a_in_HSE06_MHz": -310, "VASP's_error_percent": {"HSE06": 22, "r²SCAN": 31, "PBEsol": 5}}, "VASP's_error_in_b_in_HSE06_percent": -2}}, "¹¹⁵In": {"I": "9/2", "γ/2π_MHz/T": 9.386, "Q_barn": 0.77, "natural_abundance_percent": 95.71, "tests_on_radicals": {"with s-like spin": {"all_electron_a_in_HSE06_MHz": 3007, "VASP's_error_percent": {"HSE06": -3, "r²SCAN": 0, "PBEsol": 1}}, "with pure p spin": {"all_electron_a_in_HSE06_MHz": -489, "VASP's_error_percent": {"HSE06": -3, "r²SCAN": 2, "PBEsol": -2}}, "VASP's_error_in_b_in_HSE06_percent": 0}}, "⁶⁷Zn": {"I": "5/2", "γ/2π_MHz/T": 2.669, "Q_barn": 0.122, "natural_abundance_percent": 4.1, "tests_on_radicals": {"with s-like spin": {"all_electron_a_in_HSE06_MHz": 577, "VASP's_error_percent": {"HSE06": -2, "r²SCAN": -1, "PBEsol": 0}}, "VASP's_error_in_b_in_HSE06_percent": 3}}}, "about_the_shells": "No symmetry was imposed on the runs. The approximate point group has those of the crystal's operations that keep the nearby atoms within 0.07 Å (0.2 Å in a flexible network, if its bonds match), and the main spins and their couplings within 15%, in HSE06 or on a mesh if one was run. Spins and tensors are averaged over it, since the supercell and its k-point often have less symmetry than the defect. Where they split like nuclei by more than that, the group found is too low. A shell is the nuclei of one element that lie about as far from the defect's middle and whose principal values match within about 5% of the largest, by symmetry or by chance. Its values are their mean, and its place, neighbours and axis are those of one of them. Only the defect's own atoms, those with the most spin and the most strongly coupled are given, and none that lies nearly as close to the defect's image in the next cell. The values are for one frozen structure, whose spin can be gathered on fewer atoms than ESR finds. A real centre that hops or tunnels between like distortions shows their average, and one on another of the host's sites may differ.", "approximate_point_group": "Cs", "shells": [{"nucleus": "¹⁹⁷Au", "count": 1, "role": "the defect's own and the one with the most spin in HSE06", "place_Å": "0.00 0.00 0.00", "neighbours": "5 O at 2.07 to 2.35 Å", "spin_on_each_atom": {"HSE06": 0.538, "DD-PBE0": 0.54, "r²SCAN": 0.494, "PBEsol": 0.456, "PBEsol on the mesh": 0.447}, "spin_in_its_sphere_in_HSE06": {"s": 0.011, "p": -0.009, "d": 0.522}, "isotropic_a_MHz": {"r²SCAN": 17.8, "PBEsol": 53.2, "PBEsol on the mesh": 56.0}, "core's_part_of_a_in_HSE06_MHz": -90.5, "axial_b_MHz": {"HSE06": 24.2, "DD-PBE0": 24.2, "r²SCAN": 21.7, "PBEsol": 19.9, "PBEsol on the mesh": 19.5}, "principal_values_in_HSE06_MHz": [-49.3, 33.3, -29.1], "axis_of_b_in_HSE06": "-0.01 -0.01 1.00"}, {"nucleus": "¹⁷O", "count": 1, "place_Å": "0.10 0.06 -2.14", "from_the_nearest_atom_with_the_most_spin_Å": 2.14, "neighbours": "1 Ga at 1.91 Å, 2 Zn at 2.03 Å and 1 Au at 2.14 Å", "spin_on_each_atom": {"HSE06": 0.113, "DD-PBE0": 0.112, "r²SCAN": 0.111, "PBEsol": 0.111, "PBEsol on the mesh": 0.109}, "spin_in_its_sphere_in_HSE06": {"s": 0.007, "p": 0.095}, "isotropic_a_MHz": {"HSE06": -52.0, "DD-PBE0": -51.9, "r²SCAN": -51.0, "PBEsol": -37.8, "PBEsol on the mesh": -35.7}, "core's_part_of_a_in_HSE06_MHz": 15.8, "axial_b_MHz": {"HSE06": -19.2, "DD-PBE0": -19.1, "r²SCAN": -18.6, "PBEsol": -17.8, "PBEsol on the mesh": -17.5}, "principal_values_in_HSE06_MHz": [-90.4, -32.8, -32.7], "axis_of_b_in_HSE06": "-0.05 -0.03 1.00", "quadrupole_coupling_eQVzz/h_MHz": {"HSE06": -2.02, "DD-PBE0": -2.0, "r²SCAN": -1.98, "PBEsol": -1.97, "PBEsol on the mesh": -2.04}, "η_in_HSE06": 0.88}, {"nucleus": "¹⁷O", "count": 2, "place_Å": "0.11 -2.23 -0.35", "from_the_nearest_atom_with_the_most_spin_Å": 2.26, "neighbours": "1 Ga at 1.82 Å, 2 Zn at 1.92 to 2.12 Å and 1 Au at 2.26 Å", "spin_on_each_atom": {"HSE06": 0.094, "DD-PBE0": 0.094, "r²SCAN": 0.104, "PBEsol": 0.104, "PBEsol on the mesh": 0.103}, "spin_in_its_sphere_in_HSE06": {"s": 0.006, "p": 0.082}, "isotropic_a_MHz": {"HSE06": -50.4, "DD-PBE0": -50.4, "r²SCAN": -55.6, "PBEsol": -48.3, "PBEsol on the mesh": -49.1}, "core's_part_of_a_in_HSE06_MHz": 13.2, "axial_b_MHz": {"HSE06": -16.3, "DD-PBE0": -16.2, "r²SCAN": -17.4, "PBEsol": -16.4, "PBEsol on the mesh": -16.1}, "principal_values_in_HSE06_MHz": [-83.0, -34.3, -34.0], "axis_of_b_in_HSE06": "0.04 0.94 0.33", "quadrupole_coupling_eQVzz/h_MHz": {"HSE06": 3.3, "DD-PBE0": 3.29, "r²SCAN": 3.2, "PBEsol": 3.1, "PBEsol on the mesh": 3.08}, "η_in_HSE06": 0.6}, {"nucleus": "¹⁷O", "count": 1, "place_Å": "0.02 0.02 2.07", "from_the_nearest_atom_with_the_most_spin_Å": 2.07, "neighbours": "1 Au at 2.07 Å and 3 In at 2.17 to 2.21 Å", "spin_on_each_atom": {"HSE06": 0.078, "DD-PBE0": 0.078, "r²SCAN": 0.078, "PBEsol": 0.079, "PBEsol on the mesh": 0.078}, "spin_in_its_sphere_in_HSE06": {"s": 0.005, "p": 0.061}, "isotropic_a_MHz": {"HSE06": -41.4, "DD-PBE0": -41.3, "r²SCAN": -39.3, "PBEsol": -29.6, "PBEsol on the mesh": -27.9}, "core's_part_of_a_in_HSE06_MHz": 10.1, "axial_b_MHz": {"HSE06": -12.7, "DD-PBE0": -12.7, "r²SCAN": -12.4, "PBEsol": -12.0, "PBEsol on the mesh": -11.8}, "principal_values_in_HSE06_MHz": [-66.8, -28.7, -28.6], "axis_of_b_in_HSE06": "0.08 0.05 1.00", "quadrupole_coupling_eQVzz/h_MHz": {"HSE06": -3.23, "DD-PBE0": -3.2, "r²SCAN": -3.32, "PBEsol": -3.41, "PBEsol on the mesh": -3.48}, "η_in_HSE06": 0.03}, {"nucleus": "¹⁷O", "count": 1, "place_Å": "1.99 1.16 -0.46", "from_the_nearest_atom_with_the_most_spin_Å": 2.35, "neighbours": "2 Zn at 1.90 Å, 1 Ga at 1.94 Å and 1 Au at 2.35 Å", "spin_on_each_atom": {"HSE06": 0.058, "DD-PBE0": 0.057, "r²SCAN": 0.066, "PBEsol": 0.071, "PBEsol on the mesh": 0.07}, "spin_in_its_sphere_in_HSE06": {"s": 0.004, "p": 0.051}, "isotropic_a_MHz": {"HSE06": -28.9, "DD-PBE0": -28.9, "r²SCAN": -31.8, "PBEsol": -29.0, "PBEsol on the mesh": -29.9}, "core's_part_of_a_in_HSE06_MHz": 8.18, "axial_b_MHz": {"HSE06": -10.3, "DD-PBE0": -10.3, "r²SCAN": -11.2, "PBEsol": -11.4, "PBEsol on the mesh": -11.1}, "principal_values_in_HSE06_MHz": [-49.5, -18.8, -18.5], "axis_of_b_in_HSE06": "0.81 0.47 -0.37", "quadrupole_coupling_eQVzz/h_MHz": {"HSE06": 0.78, "DD-PBE0": 0.79, "r²SCAN": 0.66, "PBEsol": 0.65, "PBEsol on the mesh": 0.61}, "η_in_HSE06": 0.7}, {"nucleus": "⁶⁹Ga", "count": 1, "place_Å": "1.75 1.01 -2.38", "from_the_nearest_atom_with_the_most_spin_Å": 3.12, "neighbours": "5 O at 1.91 to 1.97 Å", "spin_on_each_atom": {"HSE06": -0.001, "DD-PBE0": -0.001, "r²SCAN": -0.001, "PBEsol": 0.0, "PBEsol on the mesh": 0.0}, "spin_in_its_sphere_in_HSE06": {"s": -0.001}, "isotropic_a_MHz": {"HSE06": -24.0, "DD-PBE0": -23.8, "r²SCAN": -26.0, "PBEsol": -23.1, "PBEsol on the mesh": -21.8}, "axial_b_MHz": {"HSE06": 0.57, "DD-PBE0": 0.58, "r²SCAN": 0.62, "PBEsol": 0.8, "PBEsol on the mesh": 0.8}, "principal_values_in_HSE06_MHz": [-24.8, -24.2, -22.8], "axis_of_b_in_HSE06": "0.62 0.36 0.70", "quadrupole_coupling_eQVzz/h_MHz": {"HSE06": -15.0, "DD-PBE0": -15.1, "r²SCAN": -14.8, "PBEsol": -15.3, "PBEsol on the mesh": -15.3}, "η_in_HSE06": 0.69}, {"nucleus": "¹¹⁵In", "count": 2, "place_Å": "0.05 -1.88 3.11", "from_the_nearest_atom_with_the_most_spin_Å": 3.64, "neighbours": "6 O at 2.15 to 2.22 Å", "spin_on_each_atom": {"HSE06": 0.0, "DD-PBE0": 0.0, "r²SCAN": 0.0, "PBEsol": 0.001, "PBEsol on the mesh": 0.001}, "isotropic_a_MHz": {"HSE06": -4.32, "DD-PBE0": -4.11, "r²SCAN": -5.14, "PBEsol": -4.68, "PBEsol on the mesh": -4.83}, "axial_b_MHz": {"HSE06": 0.59, "DD-PBE0": 0.59, "r²SCAN": 0.6, "PBEsol": 0.72, "PBEsol on the mesh": 0.7}, "principal_values_in_HSE06_MHz": [-4.95, -4.87, -3.14], "axis_of_b_in_HSE06": "-0.04 0.98 0.17", "quadrupole_coupling_eQVzz/h_MHz": {"HSE06": 164, "DD-PBE0": 164, "r²SCAN": 156, "PBEsol": 158, "PBEsol on the mesh": 158}, "η_in_HSE06": 0.63}, {"nucleus": "⁶⁷Zn", "count": 2, "place_Å": "0.05 -1.95 -2.46", "from_the_nearest_atom_with_the_most_spin_Å": 3.13, "neighbours": "5 O at 1.99 to 2.12 Å", "spin_on_each_atom": {"HSE06": -0.001, "DD-PBE0": -0.001, "r²SCAN": -0.001, "PBEsol": 0.0, "PBEsol on the mesh": 0.0}, "spin_in_its_sphere_in_HSE06": {"s": -0.001, "p": -0.001}, "isotropic_a_MHz": {"HSE06": -4.11, "DD-PBE0": -4.07, "r²SCAN": -4.74, "PBEsol": -4.32, "PBEsol on the mesh": -4.1}, "axial_b_MHz": {"HSE06": 0.07, "DD-PBE0": 0.07, "r²SCAN": 0.08, "PBEsol": 0.1, "PBEsol on the mesh": 0.09}, "principal_values_in_HSE06_MHz": [-4.2, -4.15, -3.97], "axis_of_b_in_HSE06": "-0.03 0.27 0.96", "quadrupole_coupling_eQVzz/h_MHz": {"HSE06": -9.14, "DD-PBE0": -9.18, "r²SCAN": -9.32, "PBEsol": -9.57, "PBEsol on the mesh": -9.52}, "η_in_HSE06": 0.78}], "agreement_between_methods": {"about": "Each is against HSE06. The overlap is 1 − Σ|s − s′|/Σ(|s| + |s′|) over all atoms, and is 1 where their spins are the same. The counts and the mean are over the shells above that have a principal value of 5 MHz or more in HSE06, and the mean is of the changes' sizes, in the principal value whose axis lies nearest to that of HSE06's largest. DD-PBE0 has nearly HSE06's share of exact exchange in this host, so their agreement is little test.", "DD-PBE0": {"overlap_of_the_atoms'_spins": 1.0, "shells_with_the_same_sign_of_a": "6 of 6", "same_strongest_shell": true, "mean_change_in_the_largest_principal_value_percent": 0}, "r²SCAN": {"overlap_of_the_atoms'_spins": 0.95, "shells_with_the_same_sign_of_a": "5 of 6", "same_strongest_shell": false, "mean_change_in_the_largest_principal_value_percent": 17}, "PBEsol": {"overlap_of_the_atoms'_spins": 0.92, "shells_with_the_same_sign_of_a": "5 of 6", "same_strongest_shell": false, "mean_change_in_the_largest_principal_value_percent": 33}}, "host_crystal": {"space_group": "P2/m", "primitive_cell_Å": ["6.6346 0.0248 0.0275", "-1.6479 2.8543 0.0000", "1.6985 0.9806 8.6074"], "supercell_matrix": [[-2, -3, 1], [0, 3, -1], [-1, -3, -1]], "nearest_image_Å": 13.2}, "run_times": ["a rough start in PBEsol or PBEsol+U, an HSE06 relaxation, and the couplings in HSE06 and then in the three other methods, and in PBEsol on a mesh, in VASP (168 atoms): 24,299 s on 32 vCPUs (AMD EPYC)."]}